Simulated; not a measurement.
{"formula": "Ba2PuSbO6", "space_group": "C2/m", "property": "Bader charges", "method": {"name": "r²SCAN+U (U = 1 eV on Pu), with Bader's analysis of the density", "program": "our DFT code", "known_error": "In our tests on over 100 crystals, our DFT code's and VASP's mean charges of an element differed by 0.01 e in the median, and by about 0.3 e at most, in perchlorates, where our DFT code's match a calculation with all the electrons."}, "notes": ["A Bader charge is not an oxidation state: in a salt it's usually smaller, and in an alloy it also counts how the atoms share the space.", "Our own script averages the atoms' charges, and gives any maximum of the density on a bond between two like atoms of a non-metal or metalloid to those atoms.", "The values leave out spin–orbit coupling.", "The remaining notes are on the crystal's structure and ground state.", "With spin–orbit coupling a gap in r²SCAN+U is usually too narrow, so it needn't be nearer the real one than the gap without.", "r²SCAN+U can choose the wrong magnetic order, or give one to a crystal that really has none."], "caution": "The crystal's structure or ground state is in some doubt; see the notes after the results.", "values": {"mean_charges_e": {"Ba": 1.58, "Pu": 2.08, "Sb": 3.02, "O": -1.38}, "mean_basin_volumes_Å3": {"Ba": 23.4, "Pu": 17.2, "Sb": 8.9, "O": 14.1}}, "structure": {"cell": {"a": 10.491, "b": 6.046, "c": 6.086, "beta": 125.15}, "sites": [["Ba", "4i", 0.2489, 0, 0.745], ["Pu", "2a", 0, 0, 0], ["Sb", "2d", 0, 0.5, 0.5], ["O", "4i", 0.27, 0, 0.2215], ["O", "8j", 0.027, 0.2669, 0.2969]], "relaxed_in": "r²SCAN+U (U = 1 eV on Pu)", "starting_structure": "a calculated one from the Open Quantum Materials Database"}, "ground_state": {"method": "r²SCAN+U", "program": "our DFT code", "energy_above_hull_meV_per_atom": 0, "magnetic_order": "antiferromagnetic"}, "notes_on_the_results": {"notes": ["The remaining notes are on the crystal's structure and ground state.", "The ground state's moments on plutonium are the spins alone, without the orbital moments that spin–orbit coupling brings. The real moments on plutonium, and their order, may be quite different, or they may vanish."]}, "run_times": {"this_property": ["Our DFT code, r²SCAN+U single point with Bader charges (20 atoms, 108 k-points, spin-polarised): 1.7 min on 16 vCPUs (Intel Xeon)."]}}